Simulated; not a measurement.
{"formula": "BaLaCuSe2S", "space_group": "Cmcm", "property": "infrared spectrum", "method": {"name": "r²SCAN+rVV10, from the harmonic vibrations at Γ and the Born charges, with the response to a field in r²SCAN", "program": "dft", "known_error": "In our tests of r²SCAN on 200 measured infrared and Raman lines of 41 crystals, half of the frequencies were within 1.6% and nine in ten within 7%, soft ones worst, but no intensity was compared with a measurement."}, "notes": ["By symmetry, the optical modes are 5Ag + 4B1g + B2g + 5B3g, seen in Raman spectra alone; 6B1u + 6B2u + 4B3u, seen in infrared spectra alone; and 2Au, seen in neither.", "Only a few kinds of bond are examined in naming a mode's motion, so it may also stretch others.", "The lines are at their harmonic, transverse frequencies. Stability away from Γ wasn't calculated. Intensities are areas, averaged over directions and for a mole of the formula as it's written. A relative one has the largest as 100, and is null where symmetry forbids the line. Brackets give the direction of the field that is absorbed. Only the main shares of the kinetic energy are given.", "The remaining notes are on the crystal's structure and ground state.", "r²SCAN+rVV10 puts Cu's and Ag's filled d levels too high, so such a compound's gap is typically 0.6 to 1.1 eV too narrow, and can close."], "caution": "Some of these results are doubtful; see the notes after them.", "structure": {"cell": {"a": 4.225, "b": 13.765, "c": 10.831}, "sites": [["Ba", "4c", 0, 0.2652, 0.25], ["La", "4a", 0, 0, 0], ["Cu", "4c", 0, 0.5321, 0.25], ["Se", "8f", 0, 0.3573, 0.5712], ["S", "4c", 0, 0.9379, 0.25]], "relaxed_in": "r²SCAN+rVV10", "starting_structure": "a calculated one from the Open Quantum Materials Database"}, "values": {"infrared_active_lines": 16, "strongest_line_cm-1": 266, "its_intensity_km_per_mol": 401, "total_intensity_km_per_mol": 1549, "highest_polar_longitudinal_frequency_cm-1": 306, "lines": [{"frequency_cm-1": 55, "symmetry": "B1g", "relative_intensity": null, "raman_active": true, "kinetic_energy": "Cu 96%"}, {"frequency_cm-1": 57, "symmetry": "B3u (∥ a)", "relative_intensity": 0, "raman_active": false, "kinetic_energy": "Cu 88%"}, {"frequency_cm-1": 57, "symmetry": "B1u (∥ c)", "relative_intensity": 2, "raman_active": false, "kinetic_energy": "La 38%, Se 27%, Ba 26%"}, {"frequency_cm-1": 62, "symmetry": "Au", "relative_intensity": null, "raman_active": false, "kinetic_energy": "La 59%, Se 41%"}, {"frequency_cm-1": 66, "symmetry": "B3g", "relative_intensity": null, "raman_active": true, "kinetic_energy": "Ba 75%, Se 22%"}, {"frequency_cm-1": 68, "symmetry": "B1g", "relative_intensity": null, "raman_active": true, "kinetic_energy": "Ba 85%"}, {"frequency_cm-1": 69, "symmetry": "Ag", "relative_intensity": null, "raman_active": true, "kinetic_energy": "Ba 42%, Cu 37%"}, {"frequency_cm-1": 86, "symmetry": "B2u (∥ b)", "relative_intensity": 10, "raman_active": false, "kinetic_energy": "Cu 48%, Se 29%"}, {"frequency_cm-1": 88, "symmetry": "B3u (∥ a)", "relative_intensity": 0, "raman_active": false, "kinetic_energy": "Ba 61%, La 32%"}, {"frequency_cm-1": 89, "symmetry": "B1u (∥ c)", "relative_intensity": 15, "raman_active": false, "kinetic_energy": "Ba 43%, La 25%, Se 23%"}, {"frequency_cm-1": 94, "symmetry": "B3g", "relative_intensity": null, "raman_active": true, "kinetic_energy": "Cu 48%, Se 36%, Ba 15%"}, {"frequency_cm-1": 96, "symmetry": "Ag", "relative_intensity": null, "raman_active": true, "kinetic_energy": "Ba 53%, Cu 26%, Se 20%"}, {"frequency_cm-1": 101, "symmetry": "B1u (∥ c)", "relative_intensity": 9, "raman_active": false, "kinetic_energy": "La 48%, Se 31%"}, {"frequency_cm-1": 109, "symmetry": "B2u (∥ b)", "relative_intensity": 21, "raman_active": false, "kinetic_energy": "Ba 60%, Se 20%, La 19%"}, {"frequency_cm-1": 129, "symmetry": "B2u (∥ b)", "relative_intensity": 0, "raman_active": false, "kinetic_energy": "La 62%, Se 21%"}, {"frequency_cm-1": 133, "symmetry": "B2g", "relative_intensity": null, "raman_active": true, "kinetic_energy": "Se 100%"}, {"frequency_cm-1": 136, "symmetry": "B1g", "relative_intensity": null, "raman_active": true, "kinetic_energy": "Se 88%"}, {"frequency_cm-1": 140, "symmetry": "Au", "relative_intensity": null, "raman_active": false, "kinetic_energy": "Se 59%, La 41%"}, {"frequency_cm-1": 144, "symmetry": "B3u (∥ a)", "relative_intensity": 93, "raman_active": false, "kinetic_energy": "Se 57%, La 38%"}, {"frequency_cm-1": 148, "symmetry": "B3g", "relative_intensity": null, "raman_active": true, "kinetic_energy": "Se 81%"}, {"frequency_cm-1": 150, "symmetry": "B1u (∥ c)", "relative_intensity": 38, "raman_active": false, "kinetic_energy": "Se 45%, Cu 27%, La 26%"}, {"frequency_cm-1": 157, "symmetry": "Ag", "relative_intensity": null, "raman_active": true, "kinetic_energy": "Se 87%"}, {"frequency_cm-1": 169, "symmetry": "Ag", "relative_intensity": null, "raman_active": true, "kinetic_energy": "Se 66%, Cu 27%", "motion": "stretches Cu–Se"}, {"frequency_cm-1": 170, "symmetry": "B1g", "relative_intensity": null, "raman_active": true, "kinetic_energy": "S 93%", "motion": "stretches Cu–S"}, {"frequency_cm-1": 172, "symmetry": "B3u (∥ a)", "relative_intensity": 34, "raman_active": false, "kinetic_energy": "S 93%", "motion": "stretches Cu–S"}, {"frequency_cm-1": 175, "symmetry": "B2u (∥ b)", "relative_intensity": 15, "raman_active": false, "kinetic_energy": "Se 48%, La 25%, Cu 23%", "motion": "stretches Cu–Se"}, {"frequency_cm-1": 175, "symmetry": "B1u (∥ c)", "relative_intensity": 0, "raman_active": false, "kinetic_energy": "Se 43%, Cu 33%, La 24%", "motion": "stretches Cu–Se"}, {"frequency_cm-1": 177, "symmetry": "B3g", "relative_intensity": null, "raman_active": true, "kinetic_energy": "Se 60%, Cu 40%", "motion": "stretches Cu–Se"}, {"frequency_cm-1": 182, "symmetry": "B2u (∥ b)", "relative_intensity": 31, "raman_active": false, "kinetic_energy": "Se 49%, La 43%"}, {"frequency_cm-1": 217, "symmetry": "Ag", "relative_intensity": null, "raman_active": true, "kinetic_energy": "S 87%"}, {"frequency_cm-1": 218, "symmetry": "B2u (∥ b)", "relative_intensity": 18, "raman_active": false, "kinetic_energy": "S 80%"}, {"frequency_cm-1": 266, "symmetry": "B1u (∥ c)", "relative_intensity": 100, "raman_active": false, "kinetic_energy": "S 87%"}, {"frequency_cm-1": 306, "symmetry": "B3g", "relative_intensity": null, "raman_active": true, "kinetic_energy": "S 98%"}]}, "ground_state": {"method": "r²SCAN+rVV10", "program": "dft", "energy_above_hull_meV_per_atom": 2, "magnetic_order": "none"}, "notes_on_the_results": {"notes": ["The second strongest line, at 144 cm⁻¹, is 93% as strong as the strongest, so a small error could make them change places.", "The Born charges, as means over directions and each element's atoms, are 2.87 for Ba, 3.88 for La, 0.48 for Cu, −2.37 for Se and −2.49 for S. A line's dipole needn't follow from the mean Born charges, since their principal values run from 2.50 to 4.82 for La, from −2.66 to −1.84 for Se and from −3.28 to −1.97 for S."]}, "run_times": {"this_property": ["r²SCAN+rVV10 finite-difference Γ-point phonons with their ground state (12 atoms, 81 k-points): 56 s on 16 vCPUs (AMD EPYC).", "r²SCAN DFPT permittivity and Born charges with their ground state (12 atoms, 81 k-points, further k-points of its own for the field's response): 47 s on 16 vCPUs (AMD EPYC).", "Together these used 27 vCPU-minutes."]}}